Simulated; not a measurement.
{"formula": "K6NbP4", "space_group": "P6_3mc", "property": "Bader charges", "method": {"name": "r²SCAN+rVV10, with Bader's analysis of the density", "program": "our DFT code", "known_error": "In our tests on over 100 crystals, our DFT code's and VASP's mean charges of an element differed by 0.01 e in the median, and by about 0.3 e at most, in perchlorates, where our DFT code's match a calculation with all the electrons."}, "notes": ["Sites are numbered by element in the order of the structure's list, and are given only where an element's atoms differ by 0.05 e or more.", "A Bader charge is not an oxidation state: in a salt it's usually smaller, and in an alloy it also counts how the atoms share the space.", "Our own script averages the atoms' charges, and gives any maximum of the density on a bond between two like atoms of a non-metal or metalloid to those atoms.", "Electrons between the atoms, as in an electride, count as an atom's unless the density has a maximum there.", "The remaining notes are on the crystal's structure and ground state.", "r²SCAN+rVV10 can give a metal moments that are too large, or that the real one lacks, and can choose the wrong order."], "structure": {"cell": {"a": 10.13, "c": 7.939}, "sites": [["K", "6c", 0.1444, 0.8556, 0], ["K", "6c", 0.4685, 0.5315, 0.3132], ["Nb", "2b", "1/3", "2/3", 0.7031], ["P", "2b", "1/3", "2/3", 0.0031], ["P", "6c", 0.2026, 0.7974, 0.6113]], "relaxed_in": "r²SCAN+rVV10", "starting_structure": "a calculated one from the Alexandria database"}, "values": {"mean_charges_e": {"K": 0.76, "Nb": 1.45, "P": -1.5}, "charges_of_unlike_sites_e": {"P1": -1.44, "P2": -1.52}, "mean_basin_volumes_Å3": {"K": 23.6, "Nb": 16.4, "P": 45.5}}, "ground_state": {"method": "r²SCAN+rVV10", "program": "our DFT code", "energy_above_hull_meV_per_atom": 38, "magnetic_order": "ferromagnetic"}, "notes_on_the_results": {"notes": ["The basins leave out 4% of the cell, where the density is under 0.001 electrons per bohr³.", "The remaining notes are on the crystal's structure and ground state.", "The ground state's Fermi level lies less than 0.1 eV below a gap of about 1.4 eV, with 2 holes between them for every 22 atoms."]}, "run_times": {"this_property": ["Our DFT code, r²SCAN+rVV10 single point with Bader charges (22 atoms, 252 k-points, spin-polarised): 3.8 min on 16 vCPUs (Intel Xeon)."]}}